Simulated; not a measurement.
{"reaction": "Zr(OMe)3(OSiMe3) → Zr(OMe)3 + OSiMe3", "what": "Loss of OSiMe3 from trimethoxo(trimethylsiloxo)zirconium as a radical, in the gas", "ligands": {"OMe": "methoxo", "OSiMe3": "trimethylsiloxo"}, "about": "Each species is calculated as one uncharged molecule in vacuum, in its lowest form found, whatever its form in a real solid, liquid or vapour. Molecules are chosen to fill series, and some have never been made.", "series": ["Loss of OSiMe3 from M(OMe)3(OSiMe3) as a radical, in the gas", "Loss of X from Zr(OMe)3X as a radical, in the gas", "Loss of OSiMe3 from Zr(OSiMe3)Z3 as a radical, in the gas"], "method": {"program": "The DFT code, in Gaussian basis sets, with all electrons and scalar relativity (X2C).", "structures": "Shapes, conformers and spins were searched with the learned potential OrbMol-v2. The lowest few of each spin were then relaxed in PBE0-D3(BJ), which also gave the harmonic vibrations. That used x2c-TZVPPall on C and H, and the energies' basis on other atoms.", "energies": "Single points on those structures, each with a search for lower electronic states, in x2c-TZVPPall (quadruple zeta from K on) with added diffuse functions, and with no counterpoise correction. Open shells are unrestricted, and so is a singlet where that lowers it. Each species has the spin that is lowest in ωB97M-V, which is the main method. ωB97M(2) is a double hybrid. Its second-order term can fail badly for a partly filled d shell, above all in the first row.", "CCSD(T)": "On restricted Hartree–Fock orbitals, in x2c-TZVPPall, plus MP2's change on going to x2c-QZVPPall with added diffuse functions. Hf to Hg instead have cc-pwCVTZ-PP and cc-pwCVQZ-PP, with core potentials. The valence is correlated, with any shells just under it, and the rest is frozen. It isn't extrapolated to a complete basis.", "thermal_terms": "An ideal gas at 1 bar, of rigid rotors with PBE0-D3(BJ)'s unscaled harmonic vibrations. The entropy of modes under about 100 cm⁻¹ is damped by Grimme's formula. Only one conformer counts, so entropies and free energies of floppy molecules are rough. All the methods share these terms, and the spin–orbit shift.", "charges_and_bond_orders": "Intrinsic charges and spin populations come from the DFT code's own form of intrinsic atomic orbitals, and bond orders are Wiberg–Mayer indices in similar orbitals.", "spin_orbit_coupling": "Its shift is that of self-consistent two-component PBE0, in a triple-zeta basis with spin–orbit core potentials on heavy atoms. A light degenerate radical has its first-order lowering instead, and a free F, Cl or Br atom has its hydride's shift plus that lowering (an atom's from the DFT code's built-in PBE atom)."}, "check_against_measurements": "This reaction counts as unchecked, as the check had too few cases like it. On 30 measured transition metals' bond enthalpies (nearly all to F, Cl or methyl, and none of them to Zr or Hf), ωB97M-V is off by a mean of 18 kJ/mol (4.8%), and passes the marks that were set beforehand.", "check_of_the_search": "Of 139 random reactions that were searched again, with 2.5 times the effort and other random starts, 0 of 263 species and 2 of 32 saddles came out over 4 kJ/mol lower. The largest fall in a barrier was 41 kJ/mol (13%). The reaction enthalpies moved by a mean of 0.1 kJ/mol (0.04%). That leaves out 1 whose repeat hadn't ended.", "products_less_reactants": {"enthalpy_at_298_K_kJ_per_mol": {"ωB97M-V": 547.1, "PBE0-D3(BJ)": 529.4, "r²SCAN-D4": 523.7, "ωB97M(2)": 549.9, "CCSD(T)": 555.5}, "agreement": "The 5 values agree on its sign. They span 32 kJ/mol, or 6% of ωB97M-V's.", "its_parts_kJ_per_mol": {"ωB97M-V electronic energy": 554.9, "spin–orbit shift": -0.8, "PBE0-D3(BJ) zero-point energy": -6.9, "heating to 298 K": -0.2}, "PBE0-D3(BJ)_entropy_at_298_K_J_per_mol_K": 188, "ωB97M-V_Gibbs_energy_at_1_bar_kJ_per_mol": {"298 K": 491, "500 K": 449, "700 K": 406}, "D3(BJ)_dispersion's_part_of_PBE0's_value_kJ_per_mol": 13.1}, "the_broken_bond_in_PBE0-D3(BJ)": {"ligand": "OSiMe3", "distances_Å": {"Zr–O": 1.947}, "bond_order": 0.9, "relaxed_force_constant_N_per_m": 343, "ligand's_intrinsic_charge_e": -0.44, "ligand's_Bader_charge_e": -0.68, "electronic_energy_to_part_the_unrelaxed_fragments_kJ_per_mol": 569, "their_relaxation_afterwards_kJ_per_mol": {"the rest": -27, "the ligand": -6}}, "ceilings_on_the_rate": {"method": "A rough ceiling, as no path was searched: the equilibrium constant, times the rate at which the two products would rejoin if every collision of hard spheres 5 Å across did so, and at most kT/h. A barrier to rejoining, a change of spin or the need to line up makes the real rate lower, perhaps by powers of ten. It's the forward rate alone, in the high-pressure limit, so a small molecule at a reactor's pressure can be far slower, and a surface far faster. The rates aren't checked against measurements, and an error of 10 kJ/mol changes one 8-fold at 300 °C. The methods share their entropies, whose error can be tenfold too, and isn't in the spread.", "200 °C": {"log10_of_the_rate_per_s": {"ωB97M-V": -40.5, "PBE0-D3(BJ)": -38.5, "r²SCAN-D4": -37.9, "ωB97M(2)": -40.8, "CCSD(T)": -41.4}, "spread_across_methods_in_powers_of_ten": 3.5, "in_ωB97M-V": {"set_by": "the products' parting", "ΔH_kJ_per_mol": 545, "log10_of_the_prefactor_of_exp(−ΔH/RT)_per_s": 19.7}}, "300 °C": {"log10_of_the_rate_per_s": {"ωB97M-V": -29.8, "PBE0-D3(BJ)": -28.2, "r²SCAN-D4": -27.7, "ωB97M(2)": -30.1, "CCSD(T)": -30.6}, "spread_across_methods_in_powers_of_ten": 2.9, "in_ωB97M-V": {"set_by": "the products' parting", "ΔH_kJ_per_mol": 544, "log10_of_the_prefactor_of_exp(−ΔH/RT)_per_s": 19.7}}, "400 °C": {"log10_of_the_rate_per_s": {"ωB97M-V": -22.4, "PBE0-D3(BJ)": -21.0, "r²SCAN-D4": -20.5, "ωB97M(2)": -22.6, "CCSD(T)": -23.0}, "spread_across_methods_in_powers_of_ten": 2.5, "in_ωB97M-V": {"set_by": "the products' parting", "ΔH_kJ_per_mol": 542, "log10_of_the_prefactor_of_exp(−ΔH/RT)_per_s": 19.7}}}, "species": [{"species": "Zr(OMe)3(OSiMe3)", "name": "trimethoxo(trimethylsiloxo)zirconium", "formula": "C6H18O4SiZr", "spin": "singlet", "starts_relaxed": {"by the learned potential": 40, "by DFT, until clearly higher": 2}, "in_PBE0-D3(BJ)": {"bonds_to_the_centre": [{"ligand": "OMe", "count": 3, "distances_Å": {"Zr–O": 1.923}, "bond_order": 0.96, "relaxed_force_constant_N_per_m": 381, "ligand's_intrinsic_charge_e": -0.4}, {"ligand": "OSiMe3", "count": 1, "distances_Å": {"Zr–O": 1.947}, "bond_order": 0.9, "relaxed_force_constant_N_per_m": 343, "ligand's_intrinsic_charge_e": -0.44}], "angles_degrees": {"O–Zr–O": [109, 110]}, "centre's_charge_e": {"intrinsic": 1.63, "Bader": 2.65}, "dipole_moment_D": 0.81, "highest_filled_level_eV": -7.63, "orbital_gap_eV": 7.28, "zero_point_energy_kJ_per_mol": 627.0, "entropy_at_298_K_J_per_mol_K": 649, "strongest_harmonic_infrared_bands_[cm⁻¹,km/mol]": [[525, 263], [858, 254], [994, 1147], [1213, 1387], [3003, 369]], "atoms_Å": "Zr 0.000 0.000 0.000; C -1.006 2.718 -1.595; O -0.580 1.583 -0.924; H -1.969 2.541 -2.086; H -0.282 3.013 -2.362; H -1.127 3.556 -0.901; C 3.245 -0.463 -0.446; O 1.886 -0.269 -0.262; H 3.441 -1.435 -0.911; H 3.665 0.315 -1.092; H 3.774 -0.431 0.513; C -1.686 -2.630 -1.089; O -0.982 -1.530 -0.626; H -1.006 -3.379 -1.508; H -2.251 -3.099 -0.277; H -2.394 -2.337 -1.872; C -1.231 2.143 3.824; Si -0.646 0.397 3.504; C -1.971 -0.825 4.000; C 0.927 0.061 4.456; O -0.342 0.226 1.903; H -0.469 2.869 3.528; H -1.451 2.300 4.883; H -2.138 2.359 3.256; H -2.892 -0.648 3.440; H -1.649 -1.849 3.801; H -2.204 -0.747 5.065; H 0.770 0.167 5.532; H 1.287 -0.952 4.266; H 1.715 0.758 4.161"}}, {"species": "Zr(OMe)3", "name": "trimethoxozirconium", "formula": "C3H9O3Zr", "spin": "doublet", "⟨S²⟩_in_ωB97M-V": 0.751, "starts_relaxed": {"by the learned potential": 32, "by DFT, until clearly higher": 1}, "in_PBE0-D3(BJ)": {"bonds_to_the_centre": [{"ligand": "OMe", "count": 3, "distances_Å": {"Zr–O": 1.922}, "bond_order": 0.99, "relaxed_force_constant_N_per_m": 376, "ligand's_intrinsic_charge_e": -0.39}], "angles_degrees": {"O–Zr–O": [120]}, "centre's_charge_e": {"intrinsic": 1.18, "Bader": 2.04}, "centre's_intrinsic_spin_population": 1.05, "dipole_moment_D": 0.02, "highest_filled_level_eV": -4.37, "orbital_gap_eV": 3.2, "zero_point_energy_kJ_per_mol": 324.6, "entropy_at_298_K_J_per_mol_K": 470, "strongest_harmonic_infrared_bands_[cm⁻¹,km/mol]": [[526, 232], [1181, 38], [1207, 1422], [3007, 354], [3076, 207]], "atoms_Å": "Zr 0.000 0.000 0.000; C -3.122 -0.926 0.592; O -1.811 -0.550 0.332; H -3.511 -0.404 1.472; H -3.182 -2.003 0.779; H -3.768 -0.691 -0.260; C 1.461 -0.836 -2.849; O 0.862 -0.477 -1.650; H 1.580 0.039 -3.496; H 0.855 -1.576 -3.383; H 2.452 -1.267 -2.674; C 1.647 1.797 2.238; O 0.945 1.039 1.312; H 1.871 1.204 3.130; H 1.061 2.669 2.547; H 2.593 2.152 1.817"}}, {"species": "OSiMe3", "name": "trimethylsiloxyl radical", "formula": "C3H9OSi", "smiles": "C[Si](C)(C)[O]", "spin": "doublet", "⟨S²⟩_in_ωB97M-V": 0.754}], "run_times": ["search over shapes, conformers and spins, with the learned potential OrbMol-v2, 3 runs (14 to 30 atoms): 21 to 205 s each on 4 vCPUs (AMD EPYC).", "PBE0-D3(BJ) relaxations and vibrations, in the DFT code (30 atoms): 451 s on 16 vCPUs (AMD EPYC).", "single points in four functionals, with PBE0's charges and bond orders, in the DFT code (30 atoms): 151 s on 16 vCPUs (AMD EPYC).", "PBE0-D3(BJ) relaxations and vibrations, in the DFT code (16 atoms): 295 s on 8 vCPUs (AMD EPYC).", "single points in four functionals, with PBE0's charges and bond orders, in the DFT code (16 atoms): 196 s on 8 vCPUs (AMD EPYC).", "PBE0-D3(BJ) relaxations and vibrations, in the DFT code (14 atoms): 65 s on 4 vCPUs (AMD EPYC).", "single points in four functionals, with PBE0's charges and bond orders, in the DFT code (14 atoms): 90 s on 4 vCPUs (AMD EPYC).", "PBE0 single points without and with spin–orbit coupling, in the DFT code (30 atoms): 45 s on 8 vCPUs (AMD EPYC).", "CCSD(T) in a triple-zeta basis, and MP2 in a quadruple-zeta one, in the DFT code (30 atoms): 45 s on one H200.", "PBE0 single points without and with spin–orbit coupling, in the DFT code, 2 runs (14 to 16 atoms): 49 to 193 s each on 4 vCPUs (AMD EPYC).", "CCSD(T) in a triple-zeta basis, and MP2 in a quadruple-zeta one, in the DFT code, in which at least one calculation stopped for want of memory (16 atoms): 143 s on 16 vCPUs (AMD EPYC).", "CCSD(T) in a triple-zeta basis, and MP2 in a quadruple-zeta one, in the DFT code (16 atoms): 980 s on 32 vCPUs (AMD EPYC).", "CCSD(T) in a triple-zeta basis, and MP2 in a quadruple-zeta one, in the DFT code (14 atoms): 172 s on 16 vCPUs (AMD EPYC).", "PBE0-D3(BJ) single points of the two unrelaxed fragments, in the DFT code (14 atoms): 27 s on 8 vCPUs (AMD EPYC)."]}